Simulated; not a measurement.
{"formula": "Y2B3C2", "space_group": "Cmmm", "property": "Bader charges", "method": {"name": "r²SCAN, with Bader's analysis of the density", "program": "our DFT code", "known_error": "In our tests on over 100 crystals, our DFT code's and VASP's mean charges of an element differed by 0.01 e in the median, and by about 0.3 e at most, in perchlorates, where our DFT code's match a calculation with all the electrons."}, "notes": ["Sites are numbered by element in the order of the structure's list, and are given only where an element's atoms differ by 0.05 e or more.", "A Bader charge is not an oxidation state: in a salt it's usually smaller, and in an alloy it also counts how the atoms share the space.", "Our own script averages the atoms' charges, and gives any maximum of the density on a bond between two like atoms of a non-metal or metalloid to those atoms.", "Electrons between the atoms, as in an electride, count as an atom's unless the density has a maximum there."], "values": {"mean_charges_e": {"Y": 1.75, "B": 0.64, "C": -2.7}, "charges_of_unlike_sites_e": {"B1": 1.73, "B2": 0.09}, "mean_basin_volumes_Å3": {"Y": 14.1, "B": 7.6, "C": 16.8}}, "structure": {"cell": {"a": 3.394, "b": 13.7, "c": 3.643}, "sites": [["Y", "4i", 0, 0.1361, 0], ["B", "2c", 0.5, 0, 0.5], ["B", "4j", 0, 0.2829, 0.5], ["C", "4j", 0, 0.3953, 0.5]], "relaxed_in": "r²SCAN", "starting_structure": "a measured one from the Crystallography Open Database"}, "ground_state": {"method": "r²SCAN", "program": "our DFT code", "energy_above_hull_meV_per_atom": 3, "magnetic_order": "none"}, "run_times": {"this_property": ["Our DFT code, r²SCAN single point with Bader charges (7 atoms, 1,050 k-points): 10 s on 4 vCPUs (AMD EPYC)."]}}